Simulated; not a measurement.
{"formula": "Tl3AsSe3", "space_group": "R3m", "property": "Pockels effect", "method": {"name": "r²SCAN perturbation theory for χ⁽²⁾, the Raman tensors and the Born charges, and r²SCAN+rVV10 finite displacements for the vibrations at Γ, in a clamped cell at 0 K and at low optical frequency", "program": "The DFT code, with our own scripts for combining those by Veithen, Gonze and Ghosez's formula", "known_error": "In our tests on three crystals whose gaps in r²SCAN are under 1.5 eV, CdSe's r was 0.9 times the measured one, GaAs's 1.4 times, and CuCl's had the wrong sign."}, "notes": ["r is in Voigt's notation, with x along a and z along c. Symmetry gives the entries that aren't listed, and all change sign in the inverted crystal.", "Each largest value is over all polarisations of the light and directions of the field. The field's sense, which isn't given, is the one that makes r positive, and its parts' signs follow that.", "A field E changes the refractive index n by −n³rE/2.", "The tests that give the known error had no compound of Tl.", "The values leave out spin–orbit coupling.", "The remaining notes are on the crystal's structure and ground state.", "Without spin–orbit coupling, a narrow gap in r²SCAN+rVV10 of a compound of Sb, Te, Hg or Tl can be too wide as well as too narrow."], "structure": {"cell": {"a": 9.901, "c": 7.114}, "sites": [["Tl", "9b", 0.1287, 0.8713, 0], ["As", "3a", 0, 0, 0.5905], ["Se", "9b", 0.1257, 0.8743, 0.4427]], "relaxed_in": "r²SCAN+rVV10", "starting_structure": "a calculated one from the Materials Project"}, "values": {"largest_r_pm_per_V": 7.12, "largest_n3r_pm_per_V": 237, "largest_n3r_over_the_permittivity_along_the_field_pm_per_V": 10.1, "of_the_largest_r": {"light_polarised": "at θ = 46° from z and φ = −30° from x", "field": "at θ = 55° from z and φ = −30° from x", "electrons_part_pm_per_V": 3.45, "ions_part_pm_per_V": 3.67, "clamped_permittivity_along_the_field": 24.0, "vibrations_that_give_most": [{"frequency_cm-1": 74, "part_pm_per_V": 1.94, "kinetic_energy": "48% on Tl, 35% on Se and 17% on As"}, {"frequency_cm-1": 17, "part_pm_per_V": 1.1, "kinetic_energy": "59% on Tl and 41% on Se"}, {"frequency_cm-1": 57, "part_pm_per_V": 1.06, "kinetic_energy": "42% on Tl, 37% on Se and 21% on As"}]}, "of_the_largest_n3r_over_the_permittivity": {"light_polarised": "at θ = 50° from z and φ = −30° from x", "field": "at θ = 44° from z and φ = −30° from x", "refractive_index": 3.227, "r_pm_per_V": 6.94, "electrons_part_pm_per_V": 3.43, "ions_part_pm_per_V": 3.51, "clamped_permittivity_along_the_field": 23.2, "vibrations_that_give_most": [{"frequency_cm-1": 74, "part_pm_per_V": 2.34, "kinetic_energy": "48% on Tl, 35% on Se and 17% on As"}, {"frequency_cm-1": 17, "part_pm_per_V": 1.0, "kinetic_energy": "59% on Tl and 41% on Se"}]}, "r_pm_per_V": {"r51": 5.69, "r33": 4.14, "r13": 4.0, "r22": 0.31}, "electrons_parts_pm_per_V": {"r51": 2.45, "r33": 1.98, "r13": 2.14, "r22": 0.64}, "ions_parts_pm_per_V": {"r51": 3.24, "r33": 2.16, "r13": 1.86, "r22": -0.33}, "refractive_indices_for_light_polarised": {"across c": 3.322, "along c": 3.103}}, "measured": ["The measured refractive index is 3.141, for light of 5.26 μm polarised along c (quoted by Durvasula and Murarka, GACIAC HB-84-01, 1984).", "The measured refractive index is 3.321, for light of 5.26 μm polarised in the basal plane (quoted by Durvasula and Murarka, GACIAC HB-84-01, 1984).", "An index that is measured with visible or near-infrared light lies above its long-wavelength limit, and the more so the nearer the light is to the gap.", "Measured: refractive index 3.331 (at 11000 nm, in the basal plane).", "Measured: refractive index 3.227 (single crystal, at 2000 nm, along c, wavelength approximate).", "Measured: refractive index 3.336 (at 9917 nm, in the basal plane, 300 K).", "Measured: refractive index 3.227 (at 2056 nm, along c, 300 K).", "Measured: refractive index 3.326 (single crystal, at 5300 nm, in the basal plane, 298 K).", "Measured: refractive index 3.142 (single crystal, at 5300 nm, along c, 298 K)."], "ground_state": {"method": "r²SCAN+rVV10", "program": "dft", "energy_above_hull_meV_per_atom": 0, "magnetic_order": "none"}, "notes_on_the_results": {"notes": ["The electrons' response keeps r²SCAN's own gap, which is about 0.8 eV on its k-mesh, though a mesh can miss the band edges. The cell is clamped, as above its acoustic resonances, so the part that a piezoelectric strain adds is left out.", "The product n³r is largest for about the same light and field as r."]}, "run_times": {"this_property": ["r²SCAN DFPT Raman tensors and χ⁽²⁾ with their ground state (7 atoms, 4×4×4 k-mesh, 9×9×9 k-mesh for the density and further k-points of its own for the field's response): 3.6 min on 16 vCPUs (AMD EPYC).", "r²SCAN+rVV10 finite-difference Γ-point phonons with their ground state (7 atoms, 6×6×6 k-mesh): 55 s on 16 vCPUs (AMD EPYC).", "r²SCAN DFPT permittivity and Born charges with their ground state (7 atoms, 6×6×6 k-mesh, further k-points of its own for the field's response): 30 s on 16 vCPUs (AMD EPYC).", "Together these used 80 vCPU-minutes."]}}